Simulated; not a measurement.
{"formula": "AuSn3", "space_group": "I-42m", "property": "optical response and colour of a metal", "method": {"name": "r²SCAN", "program": "dft", "known_error": "In our tests on 21 metals, its reflectance near 633 nm missed the measured one by 4 percentage points in the median, but by 19 to 28 in copper, TiN and AuAl₂, and in an earlier test by 38 in VN."}, "notes": ["The spectrum is that of independent particles, without local fields or spin–orbit coupling. The free electrons' damping isn't calculated, but taken as 0.1 eV. The transitions between bands are smeared by 0.1 eV, and their lifetimes, which would smooth peaks and dips, are left out.", "A reflectance is a flat surface's at normal incidence, and the colour is that of its mirror reflection in daylight. They and ε are means over polarisations. The film is free-standing and has that mean ε, and the sunlight is AM1.5G. The sphere is far smaller than the wavelength, and a value for a range is a mean over photon energy.", "r²SCAN puts the filled d bands of Au too high, so any transitions from them begin too low, in a true metal by some tenths of an eV.", "The lowest plasmon is taken as the first energy at which ε₁ rises through zero with an ε₂ under 2, or under 5 if that zero is sharp. The strongest peak of energy loss can lie far higher. Over 8 eV ε₁ often grazes zero, so the plasmon can be many eV wide, and another zero could have counted. Its energy hasn't been tested against measurement.", "The remaining notes are on the crystal's structure and ground state.", "r²SCAN puts grey tin, the reference for Sn, about 0.1 eV per atom too far below white tin, the metal (against the real difference in Mehl et al., arXiv:2010.07168). So a metal's formation energy can be about 0.1 eV too high for each Sn atom, as our fit to measured intermetallics also finds, with a wide scatter. That changes its energy above the hull only where elemental Sn is a competing phase."], "caution": "The crystal's structure or ground state is in some doubt; see the notes after the results.", "values": {"unscreened_plasma_energy_of_free_electrons_eV": 4.12, "least_unscreened_plasma_energy_over_polarisations_eV": 3.24, "polarisation_of_plasmon_and_onset": "along c", "lowest_plasmon_eV": 13.12, "interband_onset_eV": null, "reflectance_percent": {"450 nm": 79, "550 nm": 79, "633 nm": 79, "650 nm": 79}, "permittivity_at_633_nm": {"ε1": -29, "ε2": 33}, "interband_ε2": {"0.5 eV": 162, "0.75 eV": 129, "1 eV": 95, "1.25 eV": 81, "1.5 eV": 58, "2 eV": 31, "3 eV": 11, "5 eV": 3.6}, "plasmonic_quality_−ε1/ε2_at_633_nm": 0.88, "colour_CIELAB": {"L*": 91, "a*": 0, "b*": 0, "C*": 0}, "sunlight_absorbed_by_an_opaque_piece_percent": 21, "daylight_through_a_10_nm_film_percent": 11, "width_of_hyperbolic_range_eV": 0.0, "absorption_of_a_small_sphere_in_water_um2_per_um3": {"400 to 700 nm": 6.8, "700 to 1350 nm": 1.7}, "mean_interband_ε2_from_800_to_2500_nm": 101}, "structure": {"cell": {"a": 11.816, "c": 5.708}, "sites": [["Au", "8f", 0.2939, 0, 0], ["Sn", "8g", 0.3607, 0, 0.5], ["Sn", "8i", 0.0921, 0.0921, 0.267], ["Sn", "8i", 0.2199, 0.2199, 0.8831]], "relaxed_in": "r²SCAN", "starting_structure": "a calculated one from the Alexandria database"}, "ground_state": {"method": "r²SCAN", "program": "dft", "energy_above_hull_meV_per_atom": 121, "magnetic_order": "none"}, "notes_on_the_results": {"notes": ["The free electrons' plasma energy is 4.12 eV (3.2 across c and 5.5 along c). The plasmon is given for light polarised along c, where the crystal conducts best. With the transitions between bands, the lowest plasmon lies at 13.12 eV, where that polarisation's ε₁ rises through zero and ε₂, with the free electrons' part, is 0.65.", "For light polarised along c, the ε₂ of the transitions between bands is already over 1 at 0.3 eV, the lowest energy that is looked at, so no onset is given. A clear window, in which it stays under 1 just above the plasmon, is looked for only where the plasmon lies under 5 eV.", "At 633 nm, depending on the polarisation, it reflects 77% across c and 82% along c, a contrast of 5 points.", "The absorption of a small sphere of it in water has no strong, clear peak between 0.5 and 5 eV, but rises to 107 μm² per μm³ by 5 eV. The sphere's plasmon needs ε₁ near −3.5 and a small ε₂.", "From 0.59 eV to 0.68 eV, ε₁ is negative for one polarisation and positive for another. But to count as hyperbolic it has to be larger in size than ε₂ in both, and no such range is 0.05 eV wide. Within that stretch it comes nearest at 0.64 eV, where ε is 1.6 + 136i across c and −57 + 174i along c.", "The remaining notes are on the crystal's structure and ground state.", "The crystal's relaxation moved far from the starting structure."]}, "run_times": {"this_property": ["r²SCAN single point with independent-particle optics (16 atoms, 160 k-points, 80-point k-mesh for the optics, 235 bands, k·p interpolation between the k-points): 3.0 min on 4 vCPUs (Intel Xeon)."]}}